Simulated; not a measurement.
{"formula": "Tl2Hg3S4", "space_group": "C2/c", "property": "relaxed structure and ground state", "method": {"name": "revPBE", "program": "dft", "in_general": "The crystal is relaxed with density functional theory in a plane-wave PAW code, using revPBE, a GGA functional, with spin. DFT starts from a learned potential's guess (PET-MAD or PET-OMat) where that lies near the starting structure, and from the starting structure too where the guess goes far. A few collinear magnetic orders are tried wherever a moment survives, and the relaxation keeps the starting symmetry unless such an order lowers it. All this is at 0 K, for perfectly ordered crystals, without zero-point energy, spin–orbit coupling, a Hubbard U or long-range dispersion forces.", "caveats": ["Spin–orbit coupling, which is left out, may narrow this gap. In our tests on 202 insulators with thallium, pooled over methods from PBE and r²SCAN to hybrids and G₀W₀, it took 0.15 eV off the gap in the median, and up to 1.0."]}, "structure": {"cell": {"a": 13.161, "b": 6.717, "c": 16.871, "beta": 111.94}, "sites": [["Tl", "8f", 0.2118, -0.0135, 0.0998], ["Hg", "4e", 0, 0.0098, 0.25], ["Hg", "8f", 0.0418, 0.5009, 0.6646], ["S", "8f", 0.0772, 0.2286, 0.3901], ["S", "8f", 0.1544, 0.2315, 0.7346]], "relaxed_in": "revPBE", "starting_structure": "a measured one from the Crystallography Open Database", "before_relaxation": {"space_group": "C2/c", "cell": {"a": 11.493, "b": 6.695, "c": 12.937, "beta": 114.98}, "sites": [["Tl", "8f", 0.174, 0.0785, 0.0494], ["Hg", "4e", 0, 0.1252, 0.25], ["Hg", "8f", 0.0616, 0.3869, 0.6522], ["S", "8f", 0.0871, 0.3527, 0.4256], ["S", "8f", 0.1787, 0.1093, 0.7566]]}}, "values": {"volume_Å3_per_atom": 38.43, "density_g_per_cm3": 5.47, "formation_energy_eV_per_atom": -0.174, "band_gap_eV": 2.09, "least_direct_gap_eV": 2.21, "magnetic_order": "none"}, "measured": ["The calculation began from the structure of COD 4000817 (Johnsen et al., Chemistry of Materials, 2011, doi:10.1021/cm2019857)."], "notes_on_the_results": {"notes": ["Relaxed Tl₂Hg₃S₄: space group C2/c, 18 atoms in the primitive cell, 38.43 Å³ per atom, 5.47 g/cm³", "Neighbours: Tl has 4 S at 3.03 to 3.61 Å [TlS₄, with angles of 81 to 167°; 1 more S at 4.20 Å]. Hg1 has 4 S (2 at 2.64 and 2 at 2.69 Å) [HgS₄ tetrahedron, angles 106 to 112°]. Hg2 has 2 S at 2.35 and 2.36 Å (173° apart). S1 has 2 Hg at 2.35 and 2.64 Å (96° apart) and 2 Tl at 3.22 and 3.61 Å. S2 has 2 Hg at 2.36 and 2.69 Å (99° apart) and 2 Tl at 3.03 and 3.29 Å. The shortest Hg–Hg distance is 3.45 Å.", "The strongest bonds, judged by their lengths, form layers, and the shortest contact between those is Tl–S at 3.61 Å.", "DFT ends in this structure from a learned potential's guess, which lay near the starting structure.", "Formation energy: −0.174 eV per atom, from hcp Tl (space group P6_3/mmc), fcc Hg (space group Fm-3m; revPBE puts this form 1 meV per atom lower than α-Hg) and orthorhombic S₈ (space group Fddd).", "Magnetism: no moments survive from a start with parallel spins.", "Band gap (revPBE): 2.09 eV, indirect, from a point near k = (0.73, 0.39, −0.46) to a point near k = (0, 0.09, 0). The least direct gap is 2.21 eV, at a point near k = (1, 0.31, 0). Spin–orbit coupling, which is left out, may narrow this gap. In our tests on 202 insulators with thallium, pooled over methods from PBE and r²SCAN to hybrids and G₀W₀, it took 0.15 eV off the gap in the median, and up to 1.0. Here k is in the reciprocal axes of the conventional cell."]}, "run_times": {"this_calculation": ["revPBE single point (18 atoms, 24 k-points, spin-polarised): 17 s on 4 vCPUs (AMD EPYC).", "revPBE relaxation, 2 runs (18 atoms): 9 s (15 k-points, 2 steps) and 61 s (24 k-points, 14 steps) on 4 vCPUs (AMD EPYC).", "revPBE relaxation (18 atoms, 64 k-points, 2 steps): 12 s on 16 vCPUs (Intel Xeon).", "revPBE single point with band energies, 3 runs (18 atoms, 15 k-points): from 11 s (bands at 51 k-points) to 32 s (bands at 43 k-points) on 16 vCPUs, summing to 57 s.", "revPBE single point with band energies (18 atoms, 15 k-points, bands at 17 k-points): 9 s on 4 vCPUs (AMD EPYC).", "Together these used 25 vCPU-minutes."]}}